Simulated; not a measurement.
{"fragment": "SiH(CH3)2", "formula": "SiC2H7", "face": "Ni(111)", "about": "Part of a network of reactions for the thermal atomic layer deposition of Ni on itself. The slab was cut from the crystal at rev-vdW-DF2's lattice (a = 3.497 Å), and is 6.1 Å thick, with its lowest 50% of atoms held. It's a magnet in rev-vdW-DF2, with up to 0.7 μB on an atom, and the learned potentials that proposed its structures take no spin. In rev-vdW-DF2's tests of this slab with Cl, CO and an adatom, a finer k-mesh than the energies' moved an energy of adsorption by up to 0.01 eV (0.8%), a wider cell (where the site was the same) by 0.007 eV (0.4%), and more held layers by 0.01 eV (0.6%), where the percentages are of those energies' mean size. r²SCAN+rVV10 makes the clean slab a stronger magnet than rev-vdW-DF2 does (0.81 μB an atom against 0.65), and can stand apart on it: counted from CH₄ and H₂, it puts a C atom 0.48 eV higher, against at most 0.13 on the pure metals without spin.", "method": "Plane-wave PAW DFT. rev-vdW-DF2 made the structures and vibrations, from starts that learned potentials proposed, and r²SCAN+rVV10, optB88-vdW and RPBE are single points on those structures. optB88-vdW is close kin to rev-vdW-DF2, so their agreement shows little, and RPBE has no dispersion, so it binds large fragments too weakly. A star marks what is adsorbed. Each fragment is alone in its cell on a clean face, where a film that grows is crowded and rough. Energies are electronic, with no zero-point energy unless they say so. The slab is Ni64, with its lowest 32 atoms held, in a cell of 0.85 nm² by 22.5 Å, with a dipole correction. Its k-mesh is 2×2 shifted for structures and 3×3 shifted for energies, which are extrapolated from a Gaussian smearing of 0.2 eV. Each energy had a search for lower electronic states. rev-vdW-DF2's also tested for a magnet, and the other methods have spin only where it found one. Free molecules and solids were relaxed in rev-vdW-DF2 too, in cells and meshes of their own, and each method has one cutoff for them and the slab. Atoms count as bonded within 1.22 times the sum of their covalent radii plus 0.1 Å, and hollows of different stacking aren't told apart. Wavenumbers are with the slab held still, so by the reduced mass the stretch of a bond to one of its atoms is too low, by up to about half where that atom is much the lighter.", "search": "The learned potential PET-MAD relaxed 112 starts, which were made by docking it at random sites. It then tried 64 changes to the lowest. Another learned potential relaxed 144 more starts. DFT relaxed 5 of the proposed structures.", "known_errors": ["Against 9 binding energies of H, O and small molecules on Ru, Rh and Ir, derived from measurements, the mean absolute error was 0.33 eV (29% of the mean size) in rev-vdW-DF2, 0.49 (43%) in r²SCAN+rVV10, 0.33 (29%) in optB88-vdW and 0.29 (25%) in RPBE. In rev-vdW-DF2, all of them were too strong. RPBE's error is mostly that of NH₃ and two alkanes, which it binds too weakly or not at all. In rev-vdW-DF2, 7 differences between them of over 0.2 eV (0.61 on average) were 25% off, and 100% had the right sign. So rev-vdW-DF2 missed our pass mark (0.2 eV and 25%, with differences under 50% off and 85% right in sign). Trends between faces are barely tested. No measured case had a halogen, a precursor or a large ligand, or was on Mo or a compound.", "A random 75 early fragments were searched again, about three times as hard and from another seed. In rev-vdW-DF2 that found a state over 0.1 eV lower (3% of a mean formation energy) in 6 of them, by at most 0.8 eV. The larger ones among them had had about 50 to 65 starts on PET-MAD, where later ones have 112."], "first_starts_that_became_something_else_on_PET-MAD": {"Si(CH3)2* + H*": 38}, "formation_energy_eV": {"reaction": "2 CH4(g) + SiH4(g) → SiH(CH3)2* + 2.5 H2(g)", "rev-vdW-DF2": -1.08, "r²SCAN+rVV10": -1.16, "optB88-vdW": -1.01, "RPBE": 0.01, "range": "1.17 eV, 144% of their mean size (0.15 eV without RPBE)", "signs": "too near zero to tell"}, "in_rev-vdW-DF2": {"bonded": "Si to 2 Ni; H to 1 Ni", "bonds_to_the_slab_Å": {"Si5–Ni(s)": [2.25, 2.27], "H6–Ni(s)": [1.55]}, "own_bonds_Å": {"C1–Si5": 1.89, "Si5–H6": 1.78, "Si5–C7": 1.89}, "bader_charge_e": 0.29, "bader_charges_e": {"C1": -0.71, "Si5": 1.98, "C7": -0.71}, "work_function_eV": {"clean": 5.33, "with_it": 4.62}, "d_band_centre_of_the_bonded_atoms_when_clean_eV": -1.46, "moment_of_the_cell_μB": {"clean": 41.45, "with_it": 40.56}, "largest_move_of_a_slab_atom_Å": 0.12, "wavenumbers_cm-1": "44 94 97 130 136 154 188 224 284 413 637 656 700 705 725 789 834 1216 1227 1378 1379 1388 1396 1644 2913 2914 2989 2989 3000 3002", "poses_and_their_eV_above_it_on_the_structures_mesh": [["Si to 2 Ni; H to 1 Ni", 0.0], ["Si to 3 Ni; H to 1 Ni", 0.0]], "structure_Å": "C1 0.00 0.00 3.09; H2 0.91 -0.33 2.57; H3 0.29 0.68 3.90; H4 -0.48 -0.89 3.52; Si5 -1.23 0.87 1.94; H6 -0.35 2.37 1.60; C7 -2.60 1.51 3.08; H8 -3.13 0.66 3.53; H9 -3.34 2.14 2.56; H10 -2.15 2.10 3.90; Ni(s) -0.56 2.02 0.11; Ni(s) -1.83 -0.17 0.04"}, "run_times": ["a search for a fragment's poses with the learned potential PET-MAD (74 atoms): 755 s on 16 vCPUs (Intel Xeon).", "relaxations with a learned potential, and not DFT (74 atoms): 33 s on one shared H100.", "rev-vdW-DF2 relaxation of a slab, 6 runs (64 to 74 atoms): 78 to 613 s each on 16 vCPUs (AMD EPYC, Intel Xeon).", "rev-vdW-DF2 single point on a slab, with a search for lower electronic states, 3 runs (64 to 74 atoms): 145 to 168 s each on 16 vCPUs (AMD EPYC, Intel Xeon).", "r²SCAN+rVV10 single point on a slab, with a search for lower electronic states, 2 runs (64 to 74 atoms): 550 to 1,197 s each on 16 vCPUs (Intel Xeon).", "optB88-vdW single point on a slab, with a search for lower electronic states, 2 runs (64 to 74 atoms): 158 to 214 s each on 16 vCPUs (AMD EPYC).", "RPBE single point on a slab, with a search for lower electronic states, 2 runs (64 to 74 atoms): 170 to 316 s each on 16 vCPUs (Intel Xeon).", "rev-vdW-DF2 force constants of an adsorbate by finite differences in the DFT code, 2 runs (74 atoms): 607 to 662 s each on 16 vCPUs (AMD EPYC, Intel Xeon)."]}